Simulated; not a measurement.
{"formula": "CeFe4P12", "space_group": "Im-3", "property": "relaxed structure and ground state", "method": {"name": "revPBE", "program": "dft", "in_general": "The crystal is relaxed with density functional theory in a plane-wave PAW code, using revPBE, a GGA functional, with spin. DFT starts from a learned potential's guess (PET-MAD or PET-OMat) where that lies near the starting structure, and from the starting structure too where the guess goes far. A few collinear magnetic orders are tried wherever a moment survives, and the relaxation keeps the starting symmetry unless such an order lowers it. All this is at 0 K, for perfectly ordered crystals, without zero-point energy, spin–orbit coupling, a Hubbard U or long-range dispersion forces."}, "notes": ["Ce's 4f electrons are in the valence. Functionals often place such levels poorly, and we haven't tested revPBE on them."], "values": {"volume_Å3_per_atom": 14.07, "density_g_per_cm3": 5.11, "formation_energy_eV_per_atom": -0.618, "band_gap_eV": 0.44, "least_direct_gap_eV": 0.49, "magnetic_order": "none"}, "structure": {"cell": {"a": 7.82}, "sites": [["Ce", "2a", 0, 0, 0], ["Fe", "8c", 0.25, 0.25, 0.25], ["P", "24g", 0, 0.1514, 0.351]], "relaxed_in": "revPBE", "starting_structure": "a calculated one from the Materials Project", "before_relaxation": {"space_group": "Im-3", "cell": {"a": 7.751}, "sites": [["Ce", "2a", 0, 0, 0], ["Fe", "8c", 0.25, 0.25, 0.25], ["P", "24g", 0, 0.1509, 0.3515]]}}, "notes_on_the_results": {"notes": ["Relaxed CeFe₄P₁₂: space group Im-3, 17 atoms in the primitive cell, 14.07 Å³ per atom, 5.11 g/cm³", "Neighbours: Ce has 12 P at 2.99 Å and 8 Fe at 3.39 Å [distorted CeP₁₂ icosahedron]. Fe has 6 P at 2.25 Å and 2 Ce at 3.39 Å [FeP₆ octahedron, angles 83 to 97°]. P has 2 Fe at 2.25 Å, 2 P at 2.33 and 2.37 Å and 1 Ce at 2.99 Å. The shortest Fe–Fe distance is 3.91 Å.", "Formation energy: −0.618 eV per atom, from fcc Ce (space group Fm-3m), ferromagnetic bcc Fe (space group Im-3m) and black P (space group Cmce; measured enthalpies usually start from red P or else from white P, which lies higher).", "Magnetism: no moments. No lower state came from starting with parallel or opposed spins.", "Band gap (revPBE): 0.44 eV, indirect, from Γ to N. The least direct gap is 0.49 eV, at Γ."]}, "run_times": {"this_calculation": ["revPBE single point, 6 runs: from 3 s (17 atoms, 4×4×4 k-mesh, light settings) to 85 s (34 atoms, 54 k-points, spin-polarised, light settings) on 4 vCPUs (Intel Xeon), summing to 4.6 min.", "revPBE single point, 2 runs (spin-polarised, light settings): 14 s (17 atoms, 5×5×5 k-mesh) and 15 s (34 atoms, 54 k-points) on 16 vCPUs (AMD EPYC).", "revPBE relaxation (17 atoms, 5×5×5 k-mesh, 5 steps): 39 s on 4 vCPUs (Intel Xeon).", "revPBE single point with band energies, 2 runs (17 atoms, 5×5×5 k-mesh): 9 s (bands at 9 k-points) and 18 s (bands at 35 k-points) on 4 vCPUs (Intel Xeon).", "Together these used 31 vCPU-minutes."]}}